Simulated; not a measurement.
{"formula": "La4AgTe2Se", "space_group": "P2/m", "property": "relaxed structure and formation energy", "method": {"name": "r²SCAN+rVV10", "program": "dft"}, "notes": ["A learned potential took the relaxation's first steps, and DFT finished it. No distortion of lower symmetry was looked for, except any that an order of spins or orbitals brings, so the crystal may be unstable against one.", "The values with spin–orbit coupling rest on a further run, with no atom moved and the spins started along c. All the others leave it out.", "The hull is built from a list of measured and predicted phases of these elements, in the same method. Most of those were relaxed by a learned potential and then loosely by DFT, which in a few left the potential's cell as it was.", "In our tests the cohesive energies of 22 transition metals missed by 0.4 eV per atom on average, and a compound carries its elements' errors in proportion.", "The states at the Fermi level are averaged over about 0.1 eV.", "A label such as La1 counts that element's sites, in the structure's order.", "Our list of phases has no other structure of this formula, so none was compared."], "caution": "Some of these results are doubtful; see the notes after them.", "structure": {"cell": {"a": 7.777, "b": 4.404, "c": 7.823, "beta": 109.14}, "sites": [["Ag", "1a", 0, 0, 0], ["La", "2m", 0.2614, 0, 0.7658], ["La", "2n", 0.2459, 0.5, 0.235], ["Te", "1f", 0, 0.5, 0.5], ["Te", "1g", 0.5, 0, 0.5], ["Se", "1e", 0.5, 0.5, 0]], "relaxed_in": "r²SCAN+rVV10", "before_relaxation": {"source": "a calculated one from the Alexandria database", "space_group": "P2/m", "cell": {"a": 7.809, "b": 4.425, "c": 7.835, "beta": 109.1}, "sites": [["Ag", "1a", 0, 0, 0], ["La", "2m", 0.2633, 0, 0.765], ["La", "2n", 0.2495, 0.5, 0.238], ["Te", "1f", 0, 0.5, 0.5], ["Te", "1g", 0.5, 0, 0.5], ["Se", "1e", 0.5, 0.5, 0]]}}, "values": {"formation_energy_eV_per_atom": -1.507, "energy_above_hull_meV_per_atom": 43, "cohesive_energy_eV_per_atom": 4.98, "band_gap_eV": 0.0, "states_at_fermi_level_per_eV_per_atom": 0.74, "unenhanced_sommerfeld_coefficient_mJ_per_K2_per_mol_of_atoms": 1.75, "density_g_per_cm3": 6.54, "volume_Å3_per_atom": 31.64, "magnetic_order": "ferromagnetic", "kind_of_order_is_decided_in_this_method": false, "net_moment_μB_per_formula_unit": 0.51, "formation_energy_with_spin_orbit_eV_per_atom": -1.505, "band_gap_with_spin_orbit_eV": 0.0, "states_at_fermi_level_with_spin_orbit_per_eV_per_atom": 0.75, "dimensions_of_bonding": 3, "is_polar": false, "nearest_neighbours_Å": {"La–Se": 3.07, "Ag–La": 3.1, "La–Te": 3.21}, "neighbours": {"Ag": "6 La (4 at 3.10 and 2 at 3.15 Å) [octahedron]", "La1": "2 Se at 3.07 Å, 1 Ag at 3.15 Å and 3 Te (1 at 3.21 and 2 at 3.25 Å)", "La2": "2 Ag at 3.10 Å, 1 Se at 3.11 Å and 3 Te (2 at 3.22 and 1 at 3.25 Å)", "Te1": "6 La at 3.25 Å", "Te2": "6 La (2 at 3.21 and 4 at 3.22 Å)", "Se": "6 La (4 at 3.07 and 2 at 3.11 Å)"}, "lowest_mixture_of_other_formulas": [{"formula": "LaTe", "space_group": "Fm-3m", "share_of_atoms": 0.5, "formation_energy_eV_per_atom": -1.842, "structure_is_from": "the Materials Project"}, {"formula": "LaAg", "space_group": "Pm-3m", "share_of_atoms": 0.25, "formation_energy_eV_per_atom": -0.242, "structure_is_from": "the Materials Project"}, {"formula": "LaSe", "space_group": "Fm-3m", "share_of_atoms": 0.25, "formation_energy_eV_per_atom": -2.274, "structure_is_from": "the Materials Project"}], "energy_above_that_mixture_meV_per_atom": 43}, "notes_on_the_results": {"notes": ["Its moments are too faint for the states to be ranked, so the kind of order isn't decided.", "Through its 3 Te and 2 Se, La1 shares edges with 8 La, and corners with 9 La (La–Se/Te–La 88 to 180°). Through its 3 Te and 1 Se, La2 shares edges with 5 La, and corners with 10 La (La–Se/Te–La 86 to 180°). That count leaves out Ag.", "The formation energy is relative to fcc Ag, double hcp La, trigonal Te and trigonal Se.", "DFT often gives a metal weak moments that the real one lacks, so this one's may not be real."], "on_the_method": {"known_error": "On compounds with a large volume per atom in our tests, it missed measured formation enthalpies by 0.06 eV per atom and volumes by 1.7% on average. Its competing phases and elements may have used any of our builds. Put on one zero, their energies agreed within 0.13 meV per atom in nine of ten, but about one magnetic run in fifty ended in another state."}}, "run_times": {"relaxation_and_ground_state": ["The learned potential PET-MAD, first guess at the structure, which DFT may not use (8 atoms): 16 s on 4 vCPUs (AMD EPYC).", "r²SCAN+rVV10 single point, 2 runs (8 atoms): 17 s (120 k-points, light settings) and 18 s (36 k-points, spin-polarised) on 4 vCPUs (AMD EPYC).", "r²SCAN+rVV10 single point, 9 runs (spin-polarised): from 13 s (8 atoms, 128 k-points, light settings) to 2.1 min (16 atoms, 4×4×4 k-mesh, light settings) on 16 vCPUs (AMD EPYC), summing to 6.2 min.", "r²SCAN+rVV10 relaxation (8 atoms, 144 k-points, spin-polarised, 4 steps): 25 s on 16 vCPUs (AMD EPYC).", "r²SCAN+rVV10 single point with band energies (8 atoms, 336 k-points, bands at 265 k-points, spin-polarised): 56 s on 16 vCPUs (AMD EPYC).", "r²SCAN+rVV10 single point with density of states (8 atoms, 80 k-points, 640-point k-mesh for the density of states, spin-polarised): 25 s on 16 vCPUs (AMD EPYC).", "r²SCAN+rVV10+SOC single point with density of states (8 atoms, 80 k-points, 640-point k-mesh for the density of states): 2.0 min on 16 vCPUs (AMD EPYC).", "Together these used 2.7 vCPU-hours."]}}